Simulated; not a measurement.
{"formula": "CrFe6Ge", "space_group": "P4/mmm", "property": "electric field gradients and quadrupole couplings", "method": {"name": "r²SCAN", "program": "dft", "known_error": "In our tests on 74 crystals, none a known magnet or with a U, 83 quadrupole couplings lay typically 10% from the measured ones, but small ones can be far off, and in four salts with nearly degenerate d orbitals Fe's Mössbauer splittings were mostly 1.6 to 3 times too large."}, "notes": ["The gradients are for atoms at rest. Vzz is the tensor's principal value of largest size. A coupling is the size of eQVzz/h, for the isotope's tabulated quadrupole moment Q (Stone, IAEA, INDC(NDS)-0833, 2021). A site's number counts its element's sites in the structure's order.", "The gradients are those of the magnetic state, whose order, uneven filling of the orbitals or slight distortion can give a site a gradient or an asymmetry that the structure's symmetry forbids. Where it makes a site's atoms differ, the largest is given. An NQR line leaves out the hyperfine field of that order, which would split it.", "The remaining notes are on the crystal's structure and ground state.", "r²SCAN puts the magnetic metals Cr, Fe and Co too low in energy beside many of their compounds, so one that has been made can seem unstable, most of all where that element is among its competing phases.", "r²SCAN can give a metal moments that are too large, or that the real one lacks, and can choose the wrong order."], "caution": "Some of these results are doubtful; see the notes after them.", "values": {"sites": {"Cr": {"Vzz_1e21_V_per_m2": 0.09, "asymmetry": 0.0, "Vzz_axis": "along c", "isotope": "53Cr", "quadrupole_coupling_size_MHz": 0.331, "highest_NQR_line_MHz": 0.165}, "Fe1": {"Vzz_1e21_V_per_m2": -1.23, "asymmetry": 0.0}, "Fe2": {"Vzz_1e21_V_per_m2": 2.29, "asymmetry": 0.0}, "Fe3": {"Vzz_1e21_V_per_m2": 0.67, "asymmetry": 0.01}, "Ge": {"Vzz_1e21_V_per_m2": 0.38, "asymmetry": 0.0, "isotope": "73Ge", "quadrupole_coupling_size_MHz": 1.8, "highest_NQR_line_MHz": 0.3}}}, "structure": {"cell": {"a": 4.116, "c": 5.65}, "sites": [["Cr", "1a", 0, 0, 0], ["Fe", "1b", 0, 0, 0.5], ["Fe", "1c", 0.5, 0.5, 0], ["Fe", "4i", 0, 0.5, 0.2493], ["Ge", "1d", 0.5, 0.5, 0.5]], "relaxed_in": "r²SCAN", "starting_structure": "a calculated one from the Open Quantum Materials Database"}, "ground_state": {"method": "r²SCAN", "program": "dft", "energy_above_hull_meV_per_atom": 116, "magnetic_order": "ferrimagnetic"}, "notes_on_the_results": {"notes": ["By Löwdin's projections, Cr's d orbitals hold 5.03 electrons, and dxy + dx²−y² − (dxz + dyz)/2 − dz² is −0.01, with z along the axis of Vzz. These counts move charge from anions to cations, so they compare only between sites with like neighbours, and to about 0.03 electron. A positive imbalance makes Vzz more positive, but uneven p orbitals, which aren't counted, often outweigh it.", "At Fe1, Fe2, Fe3 and Ge, a coarser mesh of k-points may change the gradient by up to a quarter, or by 0.04 × 10²¹ V/m² where it is small."]}, "run_times": {"this_property": ["r²SCAN single point with electric field gradients, 2 runs (8 atoms, spin-polarised): 45 s (1,936 k-points) and 69 s (3,920 k-points) on 16 vCPUs (AMD EPYC).", "r²SCAN single point (8 atoms, 864 k-points, spin-polarised): 95 s on 4 vCPUs (AMD EPYC).", "Together these used 37 vCPU-minutes."]}}